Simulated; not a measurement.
{"formula": "Ca3Pt9B2As", "space_group": "P-3m1", "property": "plasma frequency and Fermi velocity", "method": {"name": "r²SCAN", "program": "The DFT code and BoltzTraP2 26.3.1", "known_error": "In our tests on 28 metals, its plasma frequencies missed the measured ones by 13% in the median and were mostly too high, most of all in the magnets Fe and FeSn, at 1.7 and 2.6 times the measured."}, "notes": ["BoltzTraP2 interpolated the bands from 700 irreducible k-points. The sums over the Fermi surface are at 300 K, without spin–orbit coupling. The plasma frequency is Drude's, unscreened. All electrons are taken to have one mean free path λ, which isn't calculated. Correlations that make electrons heavier are left out."], "values": {"plasma_frequency_eV": 3.5, "rms_fermi_velocity_1e5_m_per_s": 5.62, "resistivity_times_mean_free_path_1e-16_ohm_m2": 24.1, "lowest_plasma_frequency_eV": 3.42, "highest_plasma_frequency_eV": 3.54, "resistivity_times_mean_free_path_along_best_axis_1e-16_ohm_m2": 23.5, "resistivity_times_mean_free_path_along_worst_axis_1e-16_ohm_m2": 25.4}, "structure": {"cell": {"a": 5.752, "c": 8.937}, "sites": [["Ca", "1a", 0, 0, 0], ["Ca", "2d", "1/3", "2/3", 0.3908], ["Pt", "3e", 0.5, 0, 0], ["Pt", "6i", 0.1628, 0.8372, 0.7143], ["B", "2d", "1/3", "2/3", 0.849], ["As", "1b", 0, 0, 0.5]], "relaxed_in": "r²SCAN", "starting_structure": "a calculated one from the Alexandria database"}, "ground_state": {"method": "r²SCAN", "program": "dft", "energy_above_hull_meV_per_atom": 99, "magnetic_order": "none"}, "notes_on_the_results": {"notes": ["The plasma frequency is 3.54 eV in the ab plane and 3.42 along c, with a root mean square of 3.50. On their own k-mesh, these sums have 0.25 states per eV and atom at the Fermi level.", "The resistivity times λ is 23.5 × 10⁻¹⁶ Ω m² in the ab plane and 25.4 along c, with a harmonic mean of 24.1."]}, "run_times": {"this_property": ["r²SCAN single point with band energies, 7 runs (15 atoms, 240 k-points): from 15 s (bands at 50 k-points) to 88 s (bands at 700 k-points) on 16 vCPUs (Intel Xeon), summing to 5.5 min.", "BoltzTraP2, band interpolation and Boltzmann transport, 4 runs (15 atoms): from 6 s (9 bands, 285 irreducible k-points) to 9 s (9 bands, 700 irreducible k-points) on 4 vCPUs (AMD EPYC), summing to 30 s.", "Together these used 90 vCPU-minutes."]}}